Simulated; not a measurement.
{"formula": "KAsF6", "space_group": "R-3m", "property": "point defect", "of": {"defect": "F vacancy"}, "method": {"name": "HSE06 supercell at one k-point, with the atoms held where r²SCAN left them after a search in PBEsol, and corrected for its size", "program": "VASP 6.6.1, with our DFT code for the band gap and the permittivities, and pydefect 0.10.1 for the correction", "known_error": "Seven anion vacancies' levels were 0.5 eV from measured ones on average."}, "notes": ["Charges from +1 to −1 were calculated, in a supercell of 64 atoms whose images lie 9.8 Å apart. There, at one mean-value k-point, away from Γ, VASP relaxed five defect structures with PBEsol, and then, with r²SCAN, the best at each charge that the defect held. A relaxation stops, often at its first step in the second functional, once it is predicted to gain under 4 meV more in the first or 8 meV in the second, and that gain is counted. One that runs out of steps may have up to 50 meV left. The size correction (after Kumagai and Oba) uses a static permittivity of 4.6 to 5.3 by axis.", "The remaining notes are on the crystal's structure and ground state.", "A measured crystal that otherwise matches it is reported with a distortion to a lower symmetry, which the calculated one lacks.", "The gap of a halide in r²SCAN is typically 25 to 35% too narrow, by our tests."], "caution": "Some of these results are doubtful; see the notes after them.", "values": {"host_band_gap_eV": 7.96, "stable_charges": [1, 0, -1], "transition_levels": [{"charges": "+1/0", "above_valence_band_eV": 4.29, "below_conduction_band_eV": 3.67}, {"charges": "0/-1", "above_valence_band_eV": 5.54, "below_conduction_band_eV": 2.42}]}, "structure": {"cell": {"a": 7.376, "c": 7.153}, "sites": [["K", "3a", 0, 0, 0], ["As", "3b", 0, 0, 0.5], ["F", "18h", 0.1104, 0.8896, 0.6424]], "relaxed_in": "r²SCAN", "starting_structure": "a calculated one from the Materials Project"}, "ground_state": {"method": "r²SCAN", "program": "our DFT code", "energy_above_hull_meV_per_atom": 0, "magnetic_order": "none"}, "notes_on_the_results": {"notes": ["VASP then ran HSE06 on three of the defect's structures and on the perfect cell, with the atoms held. Those are the states that were stable in r²SCAN or might become so, and the hybrid hasn't tested any other charge. The valence-band top is the perfect cell's highest level, moved by r²SCAN's step from its k-point to the true top, and the gap of 8.0 eV is HSE06's by our DFT code.", "As the Fermi level rises through the gap, the defect's charge goes from +1 to 0, then −1. (+1/0) lies 4.29 eV above the valence-band top and 3.67 eV below the conduction-band bottom. (0/−1) lies 5.54 eV above the valence-band top and 2.42 eV below the conduction-band bottom.", "Counting from the valence-band top, the study from r²SCAN's energies, in the same gap, has (+1/0) at 4.18 eV; (0/−1) at 5.52 eV.", "At a charge of +1, its nearest As (at first 1.74 Å away) moves about 0.2 Å outwards. At a charge of 0, with one unpaired electron and 38% of the atoms' spin on one As, its nearest As (at first 1.74 Å away) moves by under 0.05 Å on average. At a charge of −1, its nearest As (at first 1.74 Å away) moves about 0.25 Å inwards.", "At a charge of −1, HSE06 leaves a force of 0.9 eV/Å, net of any in the perfect cell, on an atom, so that state might gain up to some tenths of an eV by relaxing.", "HSE06 often makes so wide a gap too narrow, by a few tenths of an eV or, in the widest, by over 2 eV, so levels may lie further from one edge or both than is given, and one just inside the true gap may be missed.", "Another form of this crystal is 2 meV per atom lower, so this one may be unstable to a distortion that this supercell can't hold."]}, "run_times": {"this_property": ["Our DFT code, r²SCAN single point (8 atoms, 100 k-points): 7 s on 4 vCPUs (AMD EPYC).", "Our DFT code, HSE06 single point (8 atoms, 54 k-points): 8 s on 16 vCPUs (AMD EPYC).", "Our DFT code, r²SCAN single point with band energies (8 atoms, 160 k-points, bands at 4 k-points): 10 s on 4 vCPUs (AMD EPYC).", "Our DFT code, r²SCAN DFPT Γ-point phonons, permittivity and Born charges with their ground state (8 atoms, 100 k-points, further k-points of its own for the field's response): 16 s on 16 vCPUs (AMD EPYC).", "pydefect, finite-size charge corrections, 6 runs: 2 s each on 4 vCPUs, summing to 12 s.", "Its runs, timed or not, include those on the perfect crystal, and the semilocal search for the defect's structures."]}}